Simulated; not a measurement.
{"formula": "Ti5AuZn6", "space_group": "Immm", "property": "magnetic ground state among collinear orders", "method": {"name": "r²SCAN", "program": "dft", "known_error": "On metals with no moment on V to Ni or in an f shell in our tests, it told rightly whether a magnet has a net moment or is an antiferromagnet in 4 of 7, gave moments to 7 of 18 that have no magnetic order, and made weak magnets' moments several times too large. Its competing phases and elements may have used any of our builds. Put on one zero, their energies agreed within 0.13 meV per atom in nine of ten, but about one magnetic run in fifty ended in another state."}, "notes": ["The moments are spins alone, and a site's is that within a sphere whose radius is about 0.4 of its atom's shortest bond.", "A label such as Ti1 counts that element's sites, in the structure's order.", "The values with spin–orbit coupling rest on a further run, with no atom moved and the spins started along c. All the others leave it out.", "The polarisation is averaged over about 0.1 eV.", "r²SCAN can give a metal moments that are too large, or that the real one lacks, and can choose the wrong order."], "caution": "Some of these results are doubtful; see the notes after them.", "values": {"magnetic_order": "ferrimagnetic", "kind_of_order_is_decided_in_this_method": false, "net_moment_μB_per_formula_unit": 0.98, "magnetisation_T": 0.062, "site_moments_μB": {"Ti1": 0.76, "Ti2": [0.61, -0.71], "Ti3": [0.8, -0.66]}, "spin_polarisation_at_fermi_level_percent": 3, "with_spin_orbit": {"sizes_of_spin_moments_μB": {"Ti": {"from": 0.61, "to": 0.79}}, "net_spin_moment_μB_per_formula_unit": 0.98}, "without_it_on_the_same_k_points": {"sizes_of_spin_moments_μB": {"Ti": {"from": 0.61, "to": 0.79}}, "net_spin_moment_μB_per_formula_unit": 0.98}, "list_of_orders": [{"order": "spins opposed in none of the Ti2–Ti3 pairs at 2.79 Å, none of the Ti1–Ti3 pairs at 2.80 Å and all of the Ti2–Ti3 pairs at 3.82 Å", "energy_meV_per_magnetic_atom": -6.6}, {"order": "the ground state's order (spins opposed in none of the Ti2–Ti3 pairs at 2.79 Å, half of the Ti1–Ti3 pairs at 2.80 Å and all of the Ti2–Ti3 pairs at 3.82 Å)", "energy_meV_per_magnetic_atom": -5.7}, {"order": "spins opposed in none of the Ti2–Ti3 pairs at 2.79 Å, none of the Ti1–Ti3 pairs at 2.80 Å and half of the Ti2–Ti3 pairs at 3.82 Å", "energy_meV_per_magnetic_atom": -4.7}, {"order": "parallel spins", "energy_meV_per_magnetic_atom": 0}, {"order": "spins opposed in all of the Ti2–Ti3 pairs at 2.79 Å, none of the Ti1–Ti3 pairs at 2.80 Å and all of the Ti2–Ti3 pairs at 3.82 Å (0.3 to 0.9 μB on Ti)", "energy_meV_per_magnetic_atom": 44}]}, "structure": {"cell": {"a": 3.976, "b": 7.685, "c": 12.076}, "sites": [["Ti", "2a", 0, 0, 0], ["Ti", "4i", 0, 0, 0.3223], ["Ti", "4j", 0.5, 0, 0.1612], ["Au", "2d", 0.5, 0, 0.5], ["Zn", "4h", 0, 0.2425, 0.5], ["Zn", "8l", 0, 0.2538, 0.1665]], "relaxed_in": "r²SCAN", "starting_structure": "a calculated one from the Alexandria database"}, "ground_state": {"method": "r²SCAN", "program": "dft", "energy_above_hull_meV_per_atom": 83}, "notes_on_the_results": {"notes": ["By their coarse meshes of k-points, the list's energies can be several meV off.", "The magnetic order is undecided, since the lowest states are too close to rank with confidence. One of them has opposed spins and no net moment, and the values are for another. Spins are opposed in half of the Ti1–Ti3 pairs at 2.78 Å and in all of the Ti2–Ti3 pairs at 3.85 Å.", "This is the lowest state found from 28 collinear starts. The list's distances and energies, per Ti, are from rougher runs with fewer k-points, on the structure relaxed from parallel spins. With the two compared states relaxed and with the full k-points, this state lies 7.7 meV per Ti below parallel spins. The order that is lowest in the list ends 0.6 meV per Ti above this one. The list leaves out further states, from +8.3 up.", "By our own fit to the orders' energies, the couplings compete. So a non-collinear order, which this search leaves out, may be lower.", "In its magnetic order, a distortion shifts atoms by up to 0.02 Å, which is averaged out in the structure that is given."]}}